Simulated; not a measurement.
{"series": "Rh(C2H4)2(acac)* + H* → Rh(C2H4)2* + Hacac* (Hacac is acetylacetone (enol), C5H8O2) (acac is acetylacetonate, C5H7O2), on the clean faces of conductors", "what_changes": "the face", "about": "These values are gathered from the members' own records, and the series may have further members that aren't given here. A pair of members is compared in the methods that have both. The methods disagree on it if two put it in opposite orders, each by more than any stated margin, and it's otherwise too close to tell if one is within that margin. Signs are counted likewise. A percentage is null where the mean size is within the margin. Agreement between methods doesn't show that they're right.", "quantities": [{"quantity": "the reaction's energy, in eV", "methods_and_checks": ["Plane-wave PAW DFT. rev-vdW-DF2 made the structures and vibrations, from starts that learned potentials proposed, and r²SCAN+rVV10, optB88-vdW and RPBE are single points on those structures. optB88-vdW is close kin to rev-vdW-DF2, so their agreement shows little, and RPBE has no dispersion, so it binds large fragments too weakly. A star marks what is adsorbed. Each fragment is alone in its cell on a clean face, where a film that grows is crowded and rough. Energies are electronic, with no zero-point energy unless they say so. Against 9 binding energies of H, O and small molecules on Ru, Rh and Ir, derived from measurements, the mean absolute error was 0.33 eV (29% of the mean size) in rev-vdW-DF2, 0.49 (43%) in r²SCAN+rVV10, 0.33 (29%) in optB88-vdW and 0.29 (25%) in RPBE. In rev-vdW-DF2, all of them were too strong. RPBE's error is mostly that of NH₃ and two alkanes, which it binds too weakly or not at all. In rev-vdW-DF2, 7 differences between them of over 0.2 eV (0.61 on average) were 25% off, and 100% had the right sign. So rev-vdW-DF2 missed our pass mark (0.2 eV and 25%, with differences under 50% off and 85% right in sign). Trends between faces are barely tested. No measured case had a halogen, a precursor or a large ligand, or was on Mo or a compound. In all 26 whole reactions that were checked against tabulated enthalpies (of metal halides, carbonyls and RuO₄), all four methods put the way from the gaseous precursor to the film too far uphill, by a mean 1.6 to 1.9 eV a molecule (47% to 57% of the mean size). Their spread doesn't show this error, and how it's shared among the steps is unknown."], "members": [{"member": "Rh(100)", "rev-vdW-DF2": -0.76, "r²SCAN+rVV10": -0.72, "optB88-vdW": -0.71, "RPBE": -0.91}, {"member": "Rh(111)", "note": "Rh(C2H4)2(acac)* is taken as it lands from the gas, with no full bond from its Rh to the slab. A form with one may be much lower, and may be the one in which it lands on another face.", "rev-vdW-DF2": 0.11, "r²SCAN+rVV10": 0.2, "optB88-vdW": 0.18, "RPBE": -0.11}, {"member": "Rh(211)", "note": "Rh(C2H4)2* has a pose 0.15 eV lower in rev-vdW-DF2 that counts as broken, though its Rh–C distance is only 2.75 Å, so its energy depends on where a bond is taken to end.", "rev-vdW-DF2": -1.16, "r²SCAN+rVV10": -1.12, "optB88-vdW": -1.06, "RPBE": -1.35}], "agreement": {"margin": 0.05, "all methods but RPBE": {"on_each_member's_sign": {"agree": 3, "disagree": 0}, "on_each_pair's_order": {"agree": 3, "disagree": 0}}, "all methods": {"on_each_member's_sign": {"agree": 2, "disagree": 1}, "on_each_pair's_order": {"agree": 3, "disagree": 0}}, "r²SCAN+rVV10 against rev-vdW-DF2": {"on_each_member's_sign": {"agree": 3, "disagree": 0}, "on_each_pair's_order": {"agree": 3, "disagree": 0}, "mean_difference": 0.0567, "mean_absolute_difference_as_percent_of_the_mean_size": 8.4, "mean_absolute_difference_in_changes_between_members_as_percent_of_their_mean_size": 3.9}, "optB88-vdW against rev-vdW-DF2": {"on_each_member's_sign": {"agree": 3, "disagree": 0}, "on_each_pair's_order": {"agree": 3, "disagree": 0}, "mean_difference": 0.0733, "mean_absolute_difference_as_percent_of_the_mean_size": 10.8, "mean_absolute_difference_in_changes_between_members_as_percent_of_their_mean_size": 3.9}, "RPBE against rev-vdW-DF2": {"on_each_member's_sign": {"agree": 2, "disagree": 1}, "on_each_pair's_order": {"agree": 3, "disagree": 0}, "mean_difference": -0.187, "mean_absolute_difference_as_percent_of_the_mean_size": 27.6, "mean_absolute_difference_in_changes_between_members_as_percent_of_their_mean_size": 5.5}}}, {"quantity": "the barrier, as the rise from the reactants to the highest of them, the top and the products, in eV", "methods_and_checks": ["Plane-wave PAW DFT. rev-vdW-DF2 made the structures and vibrations, from starts that learned potentials proposed, and r²SCAN+rVV10, optB88-vdW and RPBE are single points on those structures. optB88-vdW is close kin to rev-vdW-DF2, so their agreement shows little, and RPBE has no dispersion, so it binds large fragments too weakly. A star marks what is adsorbed. Each fragment is alone in its cell on a clean face, where a film that grows is crowded and rough. Energies are electronic, with no zero-point energy unless they say so. Against 15 barriers of small molecules on Ru, Rh, Ir and NiAl, derived from measurements (three are those of functionals that match molecular beams, one of them RPBE), the mean absolute error was 0.41 eV (46% of the mean size) in rev-vdW-DF2, 0.50 (55%) in r²SCAN+rVV10, 0.35 (39%) in optB88-vdW and 0.16 (18%) in RPBE. On average rev-vdW-DF2 put the 7 from the gas 0.56 eV (77%) too low, the 5 splittings on the surface 0.29 eV (31%) too low and the 3 recombinations 0.28 eV (22%) too high. In rev-vdW-DF2, 29 differences between them of over 0.2 eV (0.87 on average) were 58% off, and 86% had the right sign. So rev-vdW-DF2 missed our pass mark (0.2 eV and 25%, with differences under 50% off and 85% right in sign). RPBE met it. Trends between faces are barely tested. No measured case had a halogen, a precursor or a large ligand, or was on Mo or a silicide. In all 26 whole reactions that were checked against tabulated enthalpies (of metal halides, carbonyls and RuO₄), all four methods put the way from the gaseous precursor to the film too far uphill, by a mean 1.6 to 1.9 eV a molecule (47% to 57% of the mean size). Their spread doesn't show this error, and how it's shared among the steps is unknown."], "members": [{"member": "Rh(100)", "r²SCAN+rVV10": 1.4, "optB88-vdW": 1.17, "RPBE": 0.9}, {"member": "Rh(111)", "note": "On the lowest proposed path DFT couldn't converge this step's saddle, so the barrier is only an estimate, which may be too high or too low. Rh(C2H4)2(acac)* is taken as it lands from the gas, with no full bond from its Rh to the slab. A form with one may be much lower, and may be the one in which it lands on another face.", "rev-vdW-DF2": 0.93, "r²SCAN+rVV10": 1.2, "optB88-vdW": 0.93, "RPBE": 0.68}, {"member": "Rh(211)", "note": "On the lowest proposed path DFT couldn't converge this step's saddle, so the barrier is only an estimate, which may be too high or too low. Rh(C2H4)2* has a pose 0.15 eV lower in rev-vdW-DF2 that counts as broken, though its Rh–C distance is only 2.75 Å, so its energy depends on where a bond is taken to end.", "r²SCAN+rVV10": 1.47, "optB88-vdW": 1.38, "RPBE": 1.33}]}]}